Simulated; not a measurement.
{"film": "amorphous In–Ga oxide (In:Ga = 2:1)", "defect": "one added Cl", "method": "Plane-wave PAW DFT in our DFT code, at the one k-point (¼, ¼, ¼) and at the film's own fixed lattice. r²SCAN found the structures, with the middle of a smooth cutoff at 330 eV in the searches and then at 540 eV. HSE06, DD-PBE0 and HISS are single points at those structures, at 510 eV. DD-PBE0 has 1/ε∞ = 0.259 of exact exchange, by the film's calculated ε∞, and HISS is a double range-separated hybrid. An even number of electrons was relaxed without spin, and then tested for a lower magnetic state in r²SCAN, but not in the hybrids. \"HSE06, relaxed\" is no single point, but has each structure converged again in HSE06. At each charge DFT relaxed starting structures about the site. Where a first round of those gave a form of the wanted sort, with an even number of electrons, a learned potential proposed more. The lowest form of that sort was taken, which needn't be the lowest in the cell. Where hops were searched, it then settled, step by step, into any lower minimum that it reaches with its charge kept, either over less than 0.2 eV or, if that minimum is no hop away, by a way no higher than its lowest hop. The film wasn't annealed about it. Only the ion Cl⁻ was searched, between the film's atoms or in the place of an O that it pushes out. The first starts lay within about 3.5 Å of the chosen O, and were followed wherever they relaxed to. A formation energy has the Fermi level at the same method's conduction edge, counts Cl from ½Cl₂ at rest, and has Kumagai and Oba's correction for a charge's images. A site that has no such form, as one that traps nothing, has no value. Two sites that lead to one form count once. Each quantity is over the sites that have it in all the methods shown, if there are at least four, and a method that lacks over a fifth of its sites isn't shown. Any groups are by the metals about the defect's anion, or for a level or a filling about the O that was taken out.", "film's_making": "The film is modelled by 8 cubic, periodic and stoichiometric cells of 180 atoms, with no surface and no hydrogen of their own. A learned potential cooled each from a melt, at 10 K/ps from 1,900 to 700 K, at no pressure. r²SCAN relaxed the cells to zero pressure, though a cube keeps a shear stress of about 1 GPa, and aged them: it put a vacancy (neutral, and +2) or a proton at each O, or a hydride beside each metal atom, relaxed, undid that and relaxed again, and kept any form that was over 0.04 eV lower with no O–O or metal–metal bond. A wider search can still find lower ones. A sputtered or ALD film isn't made so, and its structure may differ.", "known_errors": {"levels": "At 30 sites of ten such defects in three compositions, r²SCAN's search was repeated with up to twice the starts and other random shakes. Of their 55 forms, 51 kept their energy within 0.05 eV. The other four differed by 0.3 to 0.5 eV (20 to 35% of r²SCAN's mean gap), two each way, so a search can miss a lower form. In cells four times as large, relaxed again in r²SCAN at the lower cutoff and with no new search, 55 formation energies moved by 0.13 eV, and 39 levels by 0.12 (root mean squares; both about 9% of that gap). Those of charged added O, of two holes and of two trapped electrons moved by up to 0.5. At the same structures, 16 r²SCAN levels differed in VASP by 0.04 eV, and 47 formation energies by 0.08 (root mean squares; 3 and 6% of that gap)."}, "lab_check": {"levels": "No energy or level of this defect in an amorphous film was compared with a measurement, so those and their trends with composition are unchecked. In crystals, the enthalpies of making ZnCl₂, GaCl₃ and InCl₃ from their metals' oxides and Cl₂, with O₂ given off, were compared with measured ones, at 298 K and with r²SCAN's harmonic modes. HSE06's were 0.06 eV off for each Cl (a root mean square; 25% of these small enthalpies), within our bar of 0.2 eV, r²SCAN's 28%, DD-PBE0's 24% and HISS's 9%. HSE06's changes between metals were off by 12% of the measured changes, within our bar of 50%. None has dispersion, which would lower these open crystals, so errors may cancel there. HSE06's gap of amorphous InGaZnO₄ is 21% under measured ones, and DD-PBE0's and HISS's are 8 to 9% over."}, "density_g/cm³": 6.44, "sites": "8 in 8 cells, each an O that was chosen at random, apart from its cell's others", "of_which_had_their_hops_searched,_and_so_could_settle_lower": 8, "mean_gap_eV": {"r²SCAN": 1.44, "HSE06": 2.44, "DD-PBE0": 3.22, "HISS": 3.39, "HSE06, relaxed": 2.49}, "the formation energy at charge −1, in eV": {"sites": 8, "mean": {"r²SCAN": -0.43, "HSE06": -0.32, "DD-PBE0": -0.7, "HISS": -1.01, "HSE06, relaxed": -0.34}, "standard_deviation": {"r²SCAN": 0.32, "HSE06": 0.33, "DD-PBE0": 0.34, "HISS": 0.43, "HSE06, relaxed": 0.32}, "least": {"r²SCAN": -0.81, "HSE06": -0.72, "DD-PBE0": -1.12, "HISS": -1.74, "HSE06, relaxed": -0.75}, "most": {"r²SCAN": 0.12, "HSE06": 0.17, "DD-PBE0": -0.2, "HISS": -0.5, "HSE06, relaxed": 0.13}}}